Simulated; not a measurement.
{"formula": "BaAl2Si2O8", "space_group": "C2/c", "property": "effective masses", "method": {"name": "r²SCAN without spin–orbit coupling or phonons, as the bare bands' conductivity masses, averaged over each edge's carriers at 300 K", "program": "The DFT code and BoltzTraP2 26.3.1", "known_error": "We have no test on bands as narrow as its holes', whose masses depend strongly on the functional, and whose real carriers often hop as small polarons, while in our tests the electrons' masses of 12 semiconductors were 8% off HSE06's."}, "notes": ["A carrier's mass is the harmonic mean over directions.", "The distance to the next band is the least at one k-point, among the states within 0.1 eV of the edge.", "A density-of-states mass gives the effective density of states at 300 K, and can lie under the conductivity mass where a band isn't parabolic.", "Values are capped at 50 mₑ. A heavier mass is only rough, and the interpolation's noise can make it far too light.", "Coordinates of k are in the reciprocal axes of the conventional cell.", "The remaining notes are on the crystal's structure and ground state.", "The gap in r²SCAN is typically 20 to 30% too narrow, by our tests."], "values": {"electron_mass_mₑ": 0.48, "electron_masses_by_direction_mₑ": {"at 19° from the normal to the bc plane": 0.45, "at 19° from c": 0.49, "along b": 0.5}, "electron_density_of_states_mass_mₑ": 0.47, "effective_density_of_conduction_states_at_300_K_per_cm3": 8.2e+18, "conduction_bottom_at": "Γ", "distance_to_the_next_conduction_band_eV": 1.07, "hole_mass_mₑ": 34, "hole_masses_by_direction_mₑ": {"at 10° from a": 16, "at 10° from the normal to the ab plane": 48, "along b": "over 50"}, "hole_density_of_states_mass_mₑ": 19, "effective_density_of_valence_states_at_300_K_per_cm3": 2.2e+21, "valence_top_at": "near k = (0.53, 0.13, −0.31)", "distance_to_the_next_valence_band_eV": 0.0}, "structure": {"cell": {"a": 13.31, "b": 13.079, "c": 8.657, "beta": 100.89}, "sites": [["Ba", "8f", 0.1856, 0.25, 0.2173], ["Al", "8f", 0.0768, 0.1273, 0.534], ["Al", "8f", 0.1332, 0.4331, 0.8907], ["Si", "8f", 0.0763, 0.3648, 0.5251], ["Si", "8f", 0.1416, 0.0688, 0.9019], ["O", "8f", 0.0467, 0.3712, 0.9891], ["O", "8f", 0.0557, 0.1192, 0.9897], ["O", "8f", 0.1069, 0.25, 0.4762], ["O", "8f", 0.1175, 0.4356, 0.3967], ["O", "8f", 0.1309, 0.054, 0.402], ["O", "8f", 0.1353, 0.3863, 0.7033], ["O", "8f", 0.1395, 0.1137, 0.7275], ["O", "8f", 0.2496, 0.1123, 0.0028]], "relaxed_in": "r²SCAN", "starting_structure": "a calculated one from the Materials Project"}, "ground_state": {"method": "r²SCAN", "program": "dft", "energy_above_hull_meV_per_atom": 0, "magnetic_order": "none"}, "notes_on_the_results": {"notes": ["Holes, whose edge lies at a point near k = (0.53, 0.13, −0.31): 15.6 mₑ at 10° from a, 48.4 at 10° from the normal to the ab plane and 230 along b, with a harmonic mean of 33.7. Their density-of-states mass, with all bands and valleys, is 19.5 mₑ. At the edge's own wavevector, the next band lies 0.03 eV lower. Among the states within 0.1 eV of the edge, that vertical distance falls to zero."]}, "run_times": {"this_property": ["r²SCAN single point with band energies, 6 runs (52 atoms, 18 k-points): from 18 s (bands at 1 k-point) to 2.1 min (bands at 320 k-points) on 16 vCPUs (AMD EPYC), summing to 7.3 min.", "BoltzTraP2, band interpolation and Boltzmann transport (52 atoms, 13 bands, 296 irreducible k-points): 3 s on 4 vCPUs (Intel Xeon).", "Together these used 2.0 vCPU-hours."]}}